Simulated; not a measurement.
{"formula": "Ag2MnAlTe4", "space_group": "I-4", "property": "electric field gradients and quadrupole couplings", "method": {"name": "r²SCAN+rVV10", "program": "dft", "known_error": "In our tests on 74 crystals, none a known magnet or with a U, 83 quadrupole couplings lay typically 10% from the measured ones, but small ones can be far off, and in four salts with nearly degenerate d orbitals Fe's Mössbauer splittings were mostly 1.6 to 3 times too large."}, "notes": ["The gradients are for atoms at rest. Vzz is the tensor's principal value of largest size. A coupling is the size of eQVzz/h, for the isotope's tabulated quadrupole moment Q (Stone, IAEA, INDC(NDS)-0833, 2021). A site's number counts its element's sites in the structure's order.", "Spin–orbit coupling is left out, which can move the gradients at and beside Te. In our tests it moved some heavy elements' by next to nothing, and Bi's in Bi₂Se₃ by over half.", "The gradients are those of the magnetic state, whose order, uneven filling of the orbitals or slight distortion can give a site a gradient or an asymmetry that the structure's symmetry forbids. Where it makes a site's atoms differ, the largest is given. An NQR line leaves out the hyperfine field of that order, which would split it.", "The remaining notes are on the crystal's structure and ground state.", "r²SCAN+rVV10 can give a metal moments that are too large, or that the real one lacks, and can choose the wrong order."], "caution": "Some of these results are doubtful; see the notes after them.", "structure": {"cell": {"a": 6.258, "c": 12.381}, "sites": [["Ag", "2a", 0, 0, 0], ["Ag", "2c", 0, 0.5, 0.25], ["Mn", "2b", 0, 0, 0.5], ["Al", "2d", 0, 0.5, 0.75], ["Te", "8g", 0.2346, 0.2539, 0.6265]], "relaxed_in": "r²SCAN+rVV10", "starting_structure": "a calculated one from the Alexandria database"}, "values": {"sites": {"Ag1": {"Vzz_1e21_V_per_m2": 0.21, "asymmetry": 0.0}, "Ag2": {"Vzz_1e21_V_per_m2": 2.01, "asymmetry": 0.0}, "Mn": {"Vzz_1e21_V_per_m2": -0.9, "asymmetry": 0.0, "isotope": "55Mn", "quadrupole_coupling_size_MHz": 7.19, "highest_NQR_line_MHz": 2.16}, "Al": {"Vzz_1e21_V_per_m2": -0.14, "asymmetry": 0.0, "Vzz_axis": "along c", "isotope": "27Al", "quadrupole_coupling_size_MHz": 0.492, "highest_NQR_line_MHz": 0.147}, "Te": {"Vzz_1e21_V_per_m2": 11.6, "asymmetry": 0.16}}}, "ground_state": {"method": "r²SCAN+rVV10", "program": "dft", "energy_above_hull_meV_per_atom": 51, "magnetic_order": "ferromagnetic"}, "notes_on_the_results": {"notes": ["By Löwdin's projections, Al's p orbital along the axis of Vzz holds 0.62 electrons, and the two across it 0.61 each on average. These counts move charge from anions to cations, so they compare only between sites with like neighbours, and to about 0.03 electron. In our tests an imbalance of under 0.2 electron followed the gradient poorly.", "At Ag1, Ag2, Mn and Te, a coarser mesh of k-points may change the gradient by up to a quarter, or by 0.04 × 10²¹ V/m² where it is small.", "The remaining notes are on the crystal's structure and ground state.", "The Mn ions lie on a symmetry axis and, by a rough count from the net moment, may have their d level partly filled. Uniform strains that split it led to no clearly lower state, but no run started from a Jahn–Teller distortion that alternates from ion to ion. So r²SCAN+rVV10 could have missed a gap that needs such a distortion, or an order of the orbitals or charges."]}, "run_times": {"this_property": ["r²SCAN+rVV10 single point with electric field gradients, 2 runs (8 atoms, spin-polarised): 86 s (800 k-points) and 2.7 min (2,000 k-points) on 16 vCPUs (AMD EPYC).", "r²SCAN+rVV10 single point (8 atoms, 432 k-points, spin-polarised): 83 s on 16 vCPUs (AMD EPYC).", "Together these used 89 vCPU-minutes."]}}